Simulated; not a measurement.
{"series": "on hydroxylated bixbyite In₂O₃(111), with 3.4 bridging OH per nm²: first ZnL₂ binds at O–H and loses L as HL; and in this step H₂O replaces the grafted group's L with OH, releasing HL", "what_changes": "the ligand L", "about": "These values are gathered from the members' own records, and the series may have further members that aren't given here. A pair of members is compared in the methods that have both. The methods disagree on it if two put it in opposite orders, each by more than any stated margin, and it's otherwise too close to tell if one is within that margin. Signs are counted likewise. A percentage is null where the mean size is within the margin. Agreement between methods doesn't show that they're right.", "quantities": [{"quantity": "the barrier from the lowest earlier minimum on the surface to the saddle, in eV", "methods_and_checks": ["Plane-wave PAW DFT on slabs in the DFT code, with no zero-point terms. A learned potential proposed the structures, r²SCAN+rVV10 converged them, and any other method is a single point on those. This sort of step missed our check against measurements. Against 4 measured apparent activation energies, of silanes with silica's OH and of water with Al–CH₃, with zero-point terms added, r²SCAN+rVV10 was off by 0.27 eV on average (31% of their mean size), and too low in 2. On the same structures the error was 0.26 eV (30%) in HSE06-D3(BJ), 0.28 eV (33%) in rev-vdW-DF2, 0.48 eV (56%) in RPBE. Of 5 differences over 0.3 eV between those cases, r²SCAN+rVV10 had the right sign in 3, and was off by 0.45 eV (55%) on average. One reference was measured in supercritical CO₂, and one is our slope through two measured rates. No barrier of a metal precursor, or on a nitride, was checked. As a rough test of energies, one molecule's ligand exchanges in r²SCAN+rVV10 released this share of a whole cycle's measured heat, which includes the film's condensation: 72% for Al₂O₃. RPBE has no dispersion term, so can put a state that dispersion binds, as it does a large adsorbed molecule, far too high. The methods' agreement is therefore also counted without it."], "members": [{"member": "Cl", "note": "The path rises with no saddle."}, {"member": "Et", "r²SCAN+rVV10": 1.23, "HSE06-D3(BJ)": 1.37, "rev-vdW-DF2": 1.35, "RPBE": 1.6, "ωB97M-V": 1.38}, {"member": "Me", "r²SCAN+rVV10": 1.34, "HSE06-D3(BJ)": 1.46, "rev-vdW-DF2": 1.45, "RPBE": 1.66, "ωB97M-V": 1.48}], "agreement": {"margin": 0.03, "all methods but RPBE": {"on_each_member's_sign": {"agree": 2, "disagree": 0}, "on_each_pair's_order": {"agree": 1, "disagree": 0}}, "all methods": {"on_each_member's_sign": {"agree": 2, "disagree": 0}, "on_each_pair's_order": {"agree": 1, "disagree": 0}}, "HSE06-D3(BJ) against r²SCAN+rVV10": {"on_each_member's_sign": {"agree": 2, "disagree": 0}, "on_each_pair's_order": {"agree": 1, "disagree": 0}, "mean_difference": 0.13, "mean_absolute_difference_as_percent_of_the_mean_size": 10.1, "mean_absolute_difference_in_changes_between_members_as_percent_of_their_mean_size": 18.2}, "rev-vdW-DF2 against r²SCAN+rVV10": {"on_each_member's_sign": {"agree": 2, "disagree": 0}, "on_each_pair's_order": {"agree": 1, "disagree": 0}, "mean_difference": 0.115, "mean_absolute_difference_as_percent_of_the_mean_size": 8.9, "mean_absolute_difference_in_changes_between_members_as_percent_of_their_mean_size": 9.1}, "ωB97M-V against r²SCAN+rVV10": {"on_each_member's_sign": {"agree": 2, "disagree": 0}, "on_each_pair's_order": {"agree": 1, "disagree": 0}, "mean_difference": 0.145, "mean_absolute_difference_as_percent_of_the_mean_size": 11.3, "mean_absolute_difference_in_changes_between_members_as_percent_of_their_mean_size": 9.1}, "RPBE against r²SCAN+rVV10": {"on_each_member's_sign": {"agree": 2, "disagree": 0}, "on_each_pair's_order": {"agree": 1, "disagree": 0}, "mean_difference": 0.345, "mean_absolute_difference_as_percent_of_the_mean_size": 26.8, "mean_absolute_difference_in_changes_between_members_as_percent_of_their_mean_size": 45.5}}}, {"quantity": "the largest rise on the whole way from the reactants to the products, any desorption included, in eV", "methods_and_checks": ["Plane-wave PAW DFT on slabs in the DFT code, with no zero-point terms. A learned potential proposed the structures, r²SCAN+rVV10 converged them, and any other method is a single point on those. This sort of step missed our check against measurements. Against 4 measured apparent activation energies, of silanes with silica's OH and of water with Al–CH₃, with zero-point terms added, r²SCAN+rVV10 was off by 0.27 eV on average (31% of their mean size), and too low in 2. On the same structures the error was 0.26 eV (30%) in HSE06-D3(BJ), 0.28 eV (33%) in rev-vdW-DF2, 0.48 eV (56%) in RPBE. Of 5 differences over 0.3 eV between those cases, r²SCAN+rVV10 had the right sign in 3, and was off by 0.45 eV (55%) on average. One reference was measured in supercritical CO₂, and one is our slope through two measured rates. No barrier of a metal precursor, or on a nitride, was checked. As a rough test of energies, one molecule's ligand exchanges in r²SCAN+rVV10 released this share of a whole cycle's measured heat, which includes the film's condensation: 72% for Al₂O₃. RPBE has no dispersion term, so can put a state that dispersion binds, as it does a large adsorbed molecule, far too high. The methods' agreement is therefore also counted without it."], "members": [{"member": "Cl", "note": "No saddle was found. Its own record lists a doubt.", "r²SCAN+rVV10": 2.57, "HSE06-D3(BJ)": 2.55, "rev-vdW-DF2": 2.29, "RPBE": 1.71, "ωB97M-V": 2.51}, {"member": "Et", "r²SCAN+rVV10": 1.23, "HSE06-D3(BJ)": 1.37, "rev-vdW-DF2": 1.35, "RPBE": 1.6, "ωB97M-V": 1.38}, {"member": "Me", "r²SCAN+rVV10": 1.34, "HSE06-D3(BJ)": 1.46, "rev-vdW-DF2": 1.45, "RPBE": 1.66, "ωB97M-V": 1.48}], "agreement": {"margin": 0.03, "all methods but RPBE": {"on_each_member's_sign": {"agree": 3, "disagree": 0}, "on_each_pair's_order": {"agree": 3, "disagree": 0}}, "all methods": {"on_each_member's_sign": {"agree": 3, "disagree": 0}, "on_each_pair's_order": {"agree": 3, "disagree": 0}}, "HSE06-D3(BJ) against r²SCAN+rVV10": {"on_each_member's_sign": {"agree": 3, "disagree": 0}, "on_each_pair's_order": {"agree": 3, "disagree": 0}, "mean_difference": 0.08, "mean_absolute_difference_as_percent_of_the_mean_size": 5.4, "mean_absolute_difference_in_changes_between_members_as_percent_of_their_mean_size": 11.9}, "rev-vdW-DF2 against r²SCAN+rVV10": {"on_each_member's_sign": {"agree": 3, "disagree": 0}, "on_each_pair's_order": {"agree": 3, "disagree": 0}, "mean_difference": -0.0167, "mean_absolute_difference_as_percent_of_the_mean_size": 9.9, "mean_absolute_difference_in_changes_between_members_as_percent_of_their_mean_size": 29.9}, "ωB97M-V against r²SCAN+rVV10": {"on_each_member's_sign": {"agree": 3, "disagree": 0}, "on_each_pair's_order": {"agree": 3, "disagree": 0}, "mean_difference": 0.0767, "mean_absolute_difference_as_percent_of_the_mean_size": 6.8, "mean_absolute_difference_in_changes_between_members_as_percent_of_their_mean_size": 15.7}, "RPBE against r²SCAN+rVV10": {"on_each_member's_sign": {"agree": 3, "disagree": 0}, "on_each_pair's_order": {"agree": 3, "disagree": 0}, "mean_difference": -0.0567, "mean_absolute_difference_as_percent_of_the_mean_size": 30.2, "mean_absolute_difference_in_changes_between_members_as_percent_of_their_mean_size": 91.8}}}, {"quantity": "the saddle's energy from the gas, in eV", "methods_and_checks": ["Plane-wave PAW DFT on slabs in the DFT code, with no zero-point terms. A learned potential proposed the structures, r²SCAN+rVV10 converged them, and any other method is a single point on those. This sort of step missed our check against measurements. Against 4 measured apparent activation energies, of silanes with silica's OH and of water with Al–CH₃, with zero-point terms added, r²SCAN+rVV10 was off by 0.27 eV on average (31% of their mean size), and too low in 2. On the same structures the error was 0.26 eV (30%) in HSE06-D3(BJ), 0.28 eV (33%) in rev-vdW-DF2, 0.48 eV (56%) in RPBE. Of 5 differences over 0.3 eV between those cases, r²SCAN+rVV10 had the right sign in 3, and was off by 0.45 eV (55%) on average. One reference was measured in supercritical CO₂, and one is our slope through two measured rates. No barrier of a metal precursor, or on a nitride, was checked. As a rough test of energies, one molecule's ligand exchanges in r²SCAN+rVV10 released this share of a whole cycle's measured heat, which includes the film's condensation: 72% for Al₂O₃. RPBE has no dispersion term, so can put a state that dispersion binds, as it does a large adsorbed molecule, far too high. The methods' agreement is therefore also counted without it."], "members": [{"member": "Cl", "note": "The path rises with no saddle."}, {"member": "Et", "r²SCAN+rVV10": 0.14, "HSE06-D3(BJ)": 0.35, "rev-vdW-DF2": 0.43, "RPBE": 1.13, "ωB97M-V": 0.35}, {"member": "Me", "r²SCAN+rVV10": 0.21, "HSE06-D3(BJ)": 0.44, "rev-vdW-DF2": 0.5, "RPBE": 1.2, "ωB97M-V": 0.44}], "agreement": {"margin": 0.03, "all methods but RPBE": {"on_each_member's_sign": {"agree": 2, "disagree": 0}, "on_each_pair's_order": {"agree": 1, "disagree": 0}}, "all methods": {"on_each_member's_sign": {"agree": 2, "disagree": 0}, "on_each_pair's_order": {"agree": 1, "disagree": 0}}, "HSE06-D3(BJ) against r²SCAN+rVV10": {"on_each_member's_sign": {"agree": 2, "disagree": 0}, "on_each_pair's_order": {"agree": 1, "disagree": 0}, "mean_difference": 0.22, "mean_absolute_difference_as_percent_of_the_mean_size": 125.7, "mean_absolute_difference_in_changes_between_members_as_percent_of_their_mean_size": 28.6}, "rev-vdW-DF2 against r²SCAN+rVV10": {"on_each_member's_sign": {"agree": 2, "disagree": 0}, "on_each_pair's_order": {"agree": 1, "disagree": 0}, "mean_difference": 0.29, "mean_absolute_difference_as_percent_of_the_mean_size": 165.7, "mean_absolute_difference_in_changes_between_members_as_percent_of_their_mean_size": 0.0}, "ωB97M-V against r²SCAN+rVV10": {"on_each_member's_sign": {"agree": 2, "disagree": 0}, "on_each_pair's_order": {"agree": 1, "disagree": 0}, "mean_difference": 0.22, "mean_absolute_difference_as_percent_of_the_mean_size": 125.7, "mean_absolute_difference_in_changes_between_members_as_percent_of_their_mean_size": 28.6}, "RPBE against r²SCAN+rVV10": {"on_each_member's_sign": {"agree": 2, "disagree": 0}, "on_each_pair's_order": {"agree": 1, "disagree": 0}, "mean_difference": 0.99, "mean_absolute_difference_as_percent_of_the_mean_size": 565.7, "mean_absolute_difference_in_changes_between_members_as_percent_of_their_mean_size": 0.0}}}, {"quantity": "the adsorption energy, in eV", "methods_and_checks": ["Plane-wave PAW DFT on slabs in the DFT code, with no zero-point terms. A learned potential proposed the structures, r²SCAN+rVV10 converged them, and any other method is a single point on those. This sort of step missed our check against measurements. Against 4 measured apparent activation energies, of silanes with silica's OH and of water with Al–CH₃, with zero-point terms added, r²SCAN+rVV10 was off by 0.27 eV on average (31% of their mean size), and too low in 2. On the same structures the error was 0.26 eV (30%) in HSE06-D3(BJ), 0.28 eV (33%) in rev-vdW-DF2, 0.48 eV (56%) in RPBE. Of 5 differences over 0.3 eV between those cases, r²SCAN+rVV10 had the right sign in 3, and was off by 0.45 eV (55%) on average. One reference was measured in supercritical CO₂, and one is our slope through two measured rates. No barrier of a metal precursor, or on a nitride, was checked. As a rough test of energies, one molecule's ligand exchanges in r²SCAN+rVV10 released this share of a whole cycle's measured heat, which includes the film's condensation: 72% for Al₂O₃. RPBE has no dispersion term, so can put a state that dispersion binds, as it does a large adsorbed molecule, far too high. The methods' agreement is therefore also counted without it."], "members": [{"member": "Cl", "note": "Its own record lists a doubt.", "r²SCAN+rVV10": -1.35, "HSE06-D3(BJ)": -1.25, "rev-vdW-DF2": -1.19, "RPBE": -0.69, "ωB97M-V": -1.27}, {"member": "Et", "r²SCAN+rVV10": -1.09, "HSE06-D3(BJ)": -1.02, "rev-vdW-DF2": -0.92, "RPBE": -0.47, "ωB97M-V": -1.02}, {"member": "Me", "r²SCAN+rVV10": -1.12, "HSE06-D3(BJ)": -1.02, "rev-vdW-DF2": -0.95, "RPBE": -0.46, "ωB97M-V": -1.04}], "agreement": {"margin": 0.03, "all methods but RPBE": {"on_each_member's_sign": {"agree": 3, "disagree": 0}, "on_each_pair's_order": {"agree": 2, "disagree": 0, "too_close_to_tell": 1}}, "all methods": {"on_each_member's_sign": {"agree": 3, "disagree": 0}, "on_each_pair's_order": {"agree": 2, "disagree": 0, "too_close_to_tell": 1}}, "HSE06-D3(BJ) against r²SCAN+rVV10": {"on_each_member's_sign": {"agree": 3, "disagree": 0}, "on_each_pair's_order": {"agree": 2, "disagree": 0, "too_close_to_tell": 1}, "mean_difference": 0.09, "mean_absolute_difference_as_percent_of_the_mean_size": 7.6, "mean_absolute_difference_in_changes_between_members_as_percent_of_their_mean_size": 11.5}, "rev-vdW-DF2 against r²SCAN+rVV10": {"on_each_member's_sign": {"agree": 3, "disagree": 0}, "on_each_pair's_order": {"agree": 2, "disagree": 0, "too_close_to_tell": 1}, "mean_difference": 0.167, "mean_absolute_difference_as_percent_of_the_mean_size": 14.0, "mean_absolute_difference_in_changes_between_members_as_percent_of_their_mean_size": 3.8}, "ωB97M-V against r²SCAN+rVV10": {"on_each_member's_sign": {"agree": 3, "disagree": 0}, "on_each_pair's_order": {"agree": 2, "disagree": 0, "too_close_to_tell": 1}, "mean_difference": 0.0767, "mean_absolute_difference_as_percent_of_the_mean_size": 6.5, "mean_absolute_difference_in_changes_between_members_as_percent_of_their_mean_size": 3.8}, "RPBE against r²SCAN+rVV10": {"on_each_member's_sign": {"agree": 3, "disagree": 0}, "on_each_pair's_order": {"agree": 2, "disagree": 0, "too_close_to_tell": 1}, "mean_difference": 0.647, "mean_absolute_difference_as_percent_of_the_mean_size": 54.5, "mean_absolute_difference_in_changes_between_members_as_percent_of_their_mean_size": 15.4}}}, {"quantity": "the reaction energy, in eV", "methods_and_checks": ["Plane-wave PAW DFT on slabs in the DFT code, with no zero-point terms. A learned potential proposed the structures, r²SCAN+rVV10 converged them, and any other method is a single point on those. This sort of step missed our check against measurements. Against 4 measured apparent activation energies, of silanes with silica's OH and of water with Al–CH₃, with zero-point terms added, r²SCAN+rVV10 was off by 0.27 eV on average (31% of their mean size), and too low in 2. On the same structures the error was 0.26 eV (30%) in HSE06-D3(BJ), 0.28 eV (33%) in rev-vdW-DF2, 0.48 eV (56%) in RPBE. Of 5 differences over 0.3 eV between those cases, r²SCAN+rVV10 had the right sign in 3, and was off by 0.45 eV (55%) on average. One reference was measured in supercritical CO₂, and one is our slope through two measured rates. No barrier of a metal precursor, or on a nitride, was checked. As a rough test of energies, one molecule's ligand exchanges in r²SCAN+rVV10 released this share of a whole cycle's measured heat, which includes the film's condensation: 72% for Al₂O₃. RPBE has no dispersion term, so can put a state that dispersion binds, as it does a large adsorbed molecule, far too high. The methods' agreement is therefore also counted without it."], "members": [{"member": "Cl", "note": "Its own record lists a doubt.", "r²SCAN+rVV10": 1.06, "HSE06-D3(BJ)": 1.17, "rev-vdW-DF2": 0.96, "RPBE": 1.02, "ωB97M-V": 1.1}, {"member": "Et", "r²SCAN+rVV10": -0.68, "HSE06-D3(BJ)": -0.59, "rev-vdW-DF2": -0.6, "RPBE": -0.65, "ωB97M-V": -0.63}, {"member": "Me", "r²SCAN+rVV10": -0.68, "HSE06-D3(BJ)": -0.59, "rev-vdW-DF2": -0.61, "RPBE": -0.48, "ωB97M-V": -0.62}], "agreement": {"margin": 0.03, "all methods but RPBE": {"on_each_member's_sign": {"agree": 3, "disagree": 0}, "on_each_pair's_order": {"agree": 2, "disagree": 0, "too_close_to_tell": 1}}, "all methods": {"on_each_member's_sign": {"agree": 3, "disagree": 0}, "on_each_pair's_order": {"agree": 2, "disagree": 0, "too_close_to_tell": 1}}, "HSE06-D3(BJ) against r²SCAN+rVV10": {"on_each_member's_sign": {"agree": 3, "disagree": 0}, "on_each_pair's_order": {"agree": 2, "disagree": 0, "too_close_to_tell": 1}, "mean_difference": 0.0967, "mean_absolute_difference_as_percent_of_the_mean_size": 12.0, "mean_absolute_difference_in_changes_between_members_as_percent_of_their_mean_size": 1.1}, "rev-vdW-DF2 against r²SCAN+rVV10": {"on_each_member's_sign": {"agree": 3, "disagree": 0}, "on_each_pair's_order": {"agree": 2, "disagree": 0, "too_close_to_tell": 1}, "mean_difference": 0.0167, "mean_absolute_difference_as_percent_of_the_mean_size": 10.3, "mean_absolute_difference_in_changes_between_members_as_percent_of_their_mean_size": 10.3}, "ωB97M-V against r²SCAN+rVV10": {"on_each_member's_sign": {"agree": 3, "disagree": 0}, "on_each_pair's_order": {"agree": 2, "disagree": 0, "too_close_to_tell": 1}, "mean_difference": 0.05, "mean_absolute_difference_as_percent_of_the_mean_size": 6.2, "mean_absolute_difference_in_changes_between_members_as_percent_of_their_mean_size": 1.1}, "RPBE against r²SCAN+rVV10": {"on_each_member's_sign": {"agree": 3, "disagree": 0}, "on_each_pair's_order": {"agree": 2, "disagree": 0, "too_close_to_tell": 1}, "mean_difference": 0.0633, "mean_absolute_difference_as_percent_of_the_mean_size": 11.2, "mean_absolute_difference_in_changes_between_members_as_percent_of_their_mean_size": 13.8}}}]}